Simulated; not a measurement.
{"formula": "ThOs2B2", "space_group": "Fddd", "property": "optical response and colour of a metal", "method": {"name": "r²SCAN", "program": "dft", "known_error": "In our tests on 21 metals, its reflectance near 633 nm missed the measured one by 4 percentage points in the median, but by 19 to 28 in copper, TiN and AuAl₂, and in an earlier test by 38 in VN."}, "notes": ["The spectrum is that of independent particles, without local fields or spin–orbit coupling. The free electrons' damping isn't calculated, but taken as 0.1 eV. The transitions between bands are smeared by 0.1 eV, and their lifetimes, which would smooth peaks and dips, are left out.", "A reflectance is a flat surface's at normal incidence, and the colour is that of its mirror reflection in daylight. They and ε are means over polarisations. The film is free-standing and has that mean ε, and the sunlight is AM1.5G. The sphere is far smaller than the wavelength, and a value for a range is a mean over photon energy. The dip is the lowest clear local minimum from 390 to 750 nm, and its place is only rough.", "The lowest plasmon is taken as the first energy at which ε₁ rises through zero with an ε₂ under 2, or under 5 if that zero is sharp. The strongest peak of energy loss can lie far higher. Over 8 eV ε₁ often grazes zero, so the plasmon can be many eV wide, and another zero could have counted. Its energy hasn't been tested against measurement."], "structure": {"origin_choice": 2, "cell": {"a": 6.6, "b": 9.075, "c": 10.123}, "sites": [["Th", "8a", 0.125, 0.125, 0.125], ["Os", "16g", 0.125, 0.125, 0.4875], ["B", "16f", 0.125, 0.4418, 0.125]], "relaxed_in": "r²SCAN", "starting_structure": "a calculated one from the Materials Project"}, "values": {"unscreened_plasma_energy_of_free_electrons_eV": 3.35, "least_unscreened_plasma_energy_over_polarisations_eV": 2.85, "polarisation_of_plasmon_and_onset": "along b", "lowest_plasmon_eV": 17.62, "interband_onset_eV": null, "reflectance_percent": {"450 nm": 45, "550 nm": 48, "633 nm": 53, "650 nm": 53}, "permittivity_at_633_nm": {"ε1": 9.4, "ε2": 25}, "dip_in_reflectance": {"wavelength_nm": 510, "reflectance_percent": 44}, "interband_ε2": {"0.5 eV": 29, "0.75 eV": 18, "1 eV": 16, "1.25 eV": 17, "1.5 eV": 20, "2 eV": 25, "3 eV": 16, "5 eV": 12}, "colour_CIELAB": {"L*": 75, "a*": 4, "b*": 4, "C*": 6}, "sunlight_absorbed_by_an_opaque_piece_percent": 50, "daylight_through_a_10_nm_film_percent": 24, "width_of_hyperbolic_range_eV": 0.0, "absorption_of_a_small_sphere_in_water_um2_per_um3": {"400 to 700 nm": 11, "700 to 1350 nm": 4.2}, "mean_interband_ε2_from_800_to_2500_nm": 19}, "ground_state": {"method": "r²SCAN", "program": "dft", "energy_above_hull_meV_per_atom": 0, "magnetic_order": "none"}, "notes_on_the_results": {"notes": ["The free electrons' plasma energy is 3.35 eV (2.9 along a, 4.1 along b and 2.8 along c). The plasmon is given for light polarised along b, where the crystal conducts best. That polarisation's ε₁ first rises through zero at 0.97 eV, but with an ε₂ of 15 that is too damped to count as a plasmon. The lowest zero that is sharp, or has little loss, is the plasmon at 17.62 eV.", "Up to 8 eV, the mean ε₂ of the transitions between bands has a local peak of 25 at 1.9 eV. For light polarised along b, the ε₂ of the transitions between bands is already over 1 at 0.3 eV, the lowest energy that is looked at, so no onset is given. A clear window, in which it stays under 1 just above the plasmon, is looked for only where the plasmon lies under 5 eV.", "At 633 nm, depending on the polarisation, it reflects 55% along a, 55% along b and 50% along c, a contrast of 5 points.", "The absorption of a small sphere of it in water has no strong, clear peak between 0.5 and 5 eV, but rises to 43 μm² per μm³ by 5 eV. The sphere's plasmon needs ε₁ near −3.5 and a small ε₂.", "From 5.71 eV to 7.24 eV, ε₁ is negative for one polarisation and positive for another, and that is the widest of several such stretches. But to count as hyperbolic it has to be larger in size than ε₂ in both, and no such range is 0.05 eV wide. Within that stretch it comes nearest at 6.82 eV, where ε is 1.6 + 7.5i along a, −1.6 + 7.8i along b and −0.52 + 7.5i along c."]}, "run_times": {"this_property": ["r²SCAN single point with independent-particle optics (10 atoms, 8×8×8 k-mesh, 91 empty bands): 27 min on 4 vCPUs (AMD EPYC)."]}}